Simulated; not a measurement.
{"formula": "PdPt2Sn4", "space_group": "R-3m", "property": "orbital make-up of the electronic states", "method": {"name": "r²SCAN, with Löwdin's projections of the states", "program": "our DFT code", "known_error": "In our tests on 61 crystals, our DFT code and VASP agreed within 0.05 eV on a centre and 1 point on a share nine times in ten, but another choice of orbitals often changes a share by 10 to 60% of itself, and typically moves a centre by 0.1 eV, or by 0.3 for an early metal's d and 0.7 for a metal's p."}, "notes": ["Our DFT code projects the states on free atoms' orbitals, made orthogonal by Löwdin's method, and our own script averages over energy, so counts and shares are approximate.", "A shell's centre is the mean energy of the middle 80% of its filled states, over all its element's atoms, and its marks are the means around their 10% and 90% points. Its count includes its share of the bonds, so a formally empty shell has one too.", "Energies are from the Fermi level, and states are counted down to −12 eV, or −17 for Sn 5s and Sn 5p. A shell may have gaps between its marks, so its centre is a mean and needn't be a level. Weight in a distant band can pull a mark far out, and the centre too.", "Densities of states are of both spins, and are converged to about 5%, except beside narrow peaks and in dips. Those at the Fermi level are averaged over about 0.1 eV, so beside a steep edge they take in its tail.", "The rest of the states lies in shells that aren't named, such as most elements' outer s, or in no orbital, as between the atoms. Most metals' empty p shells aren't projected on, so their neighbours' counts and shares take in part of that weight.", "These states are calculated without spin–orbit coupling, which would split Pt 5d and Sn 5p."], "structure": {"cell": {"a": 4.296, "c": 27.89}, "sites": [["Pd", "3a", 0, 0, 0], ["Pt", "6c", 0, 0, 0.0984], ["Sn", "6c", 0, 0, 0.2001], ["Sn", "6c", 0, 0, 0.3808]], "relaxed_in": "r²SCAN", "starting_structure": "a calculated one from the Alexandria database"}, "values": {"filled_shells": {"Pd 4d": {"electrons_per_atom": 9.3, "centre_eV": -3.35, "lower_mark_eV": -5.1, "upper_mark_eV": -1.9}, "Pt 5d": {"electrons_per_atom": 9.0, "centre_eV": -3.93, "lower_mark_eV": -5.7, "upper_mark_eV": -2.1}, "Sn 5s": {"electrons_per_atom": 1.5, "centre_eV": -7.53, "lower_mark_eV": -10.2, "upper_mark_eV": -2.0}, "Sn 5p": {"electrons_per_atom": 2.5, "centre_eV": -3.73, "lower_mark_eV": -7.8, "upper_mark_eV": -0.7}}, "states_at_the_fermi_level_per_eV_per_atom": 0.3, "mean_states_per_eV_per_atom_in_ranges_from_the_fermi_level": {"−1.5 to 0 eV": 0.41, "−0.3 to 0 eV": 0.31, "0 to 0.3 eV": 0.3, "0 to 1.5 eV": 0.34}, "shares_at_the_fermi_level_percent": {"Sn 5p": 55, "Pt 5d": 16, "Sn 5s": 12, "Pd 4d": 9, "the rest": 7}, "states_at_the_fermi_level_per_eV_per_atom_of_its_element": {"Pd 4d": 0.2, "Pt 5d": 0.17, "Sn 5s": 0.064, "Sn 5p": 0.29}}, "ground_state": {"method": "r²SCAN", "program": "our DFT code", "energy_above_hull_meV_per_atom": 7, "magnetic_order": "none"}, "notes_on_the_results": {"notes": ["Within 1.5 eV of the Fermi level the density of states, per eV and atom and averaged over about 0.1 eV, is highest (0.58) at −1.40 eV. Within 1.5 eV of the Fermi level it is lowest (0.30) at +0.15 eV."]}, "run_times": {"this_property": ["Our DFT code, r²SCAN single point with density of states (7 atoms, 10×10×10 k-mesh, 18×18×18 k-mesh for the density of states): 29 s on 16 vCPUs (AMD EPYC)."]}}